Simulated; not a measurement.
{"formula": "CaAgScS3", "space_group": "P2_1/m", "property": "point defect", "of": {"defect": "Ag vacancy"}, "method": {"name": "HSE06 supercell at one k-point, with the atoms held where r²SCAN left them after a search in PBEsol, and corrected for its size", "program": "VASP 6.6.1, with our DFT code for the band gap and the permittivities, and pydefect 0.10.1 for the correction", "known_error": "This sort of defect wasn't checked systematically, but donors' levels deeper than 0.1 eV were 0.3 eV from measured ones on average, and anion vacancies' 0.5 eV; it binds localised holes less deeply than our study in r²SCAN, by up to 2 eV in the widest gaps."}, "notes": ["Charges from +1 to −1 were calculated, in a supercell of 48 atoms whose images lie 10.0 Å apart. There, at one mean-value k-point, away from Γ, VASP relaxed eight defect structures with PBEsol, and then, with r²SCAN, the best at each charge that the defect held. A relaxation stops, often at its first step in the second functional, once it is predicted to gain under 4 meV more in the first or 8 meV in the second, and that gain is counted. One that runs out of steps may have up to 50 meV left. The size correction (after Kumagai and Oba) uses a static permittivity of 16 to 30 by axis.", "A shallow level's depth isn't the hybrid's own, since the model takes its mass and permittivity from the study in r²SCAN.", "The remaining notes are on the crystal's structure and ground state.", "r²SCAN puts Cu's and Ag's filled d levels too high, so such a compound's gap is typically 0.6 to 1.1 eV too narrow, and can close."], "structure": {"cell": {"a": 7.275, "b": 3.821, "c": 9.247, "beta": 106.5}, "sites": [["Ag", "2e", 0.112, 0.25, 0.0909], ["Ca", "2e", 0.26, 0.25, 0.7899], ["Sc", "2e", 0.6886, 0.25, 0.6536], ["S", "2e", 0.0659, 0.25, 0.3445], ["S", "2e", 0.567, 0.25, 0.3654], ["S", "2e", 0.6905, 0.25, 0.9583]], "relaxed_in": "r²SCAN", "starting_structure": "a calculated one from the Open Quantum Materials Database"}, "values": {"host_band_gap_eV": 1.56, "stable_charges": [0, -1], "further_charges_may_be_stable": true, "transition_levels": [{"charges": "0/-1", "above_valence_band_eV": 0.02, "below_conduction_band_eV": 1.54, "kind": "shallow acceptor"}]}, "ground_state": {"method": "r²SCAN", "program": "our DFT code", "energy_above_hull_meV_per_atom": 80, "magnetic_order": "none"}, "notes_on_the_results": {"notes": ["VASP then ran HSE06 on three of the defect's structures and on the perfect cell, with the atoms held. Those are the states that were stable in r²SCAN or might become so, and the hybrid hasn't tested any other charge. The valence-band top is the perfect cell's highest level, moved by r²SCAN's step from its k-point to the true top, and the gap of 1.6 eV is HSE06's by our DFT code.", "As the Fermi level rises through the gap, the defect's charge goes from 0 to −1. (0/−1) is shallow: no deeper state of its hole was found, and a hydrogen-like model with a calculated band mass of 0.56 free-electron masses binds it by roughly 0.017 eV. No positive state was found to be stable in the gap (but no starting structure put a second hole into the first one's distortion).", "Counting from the valence-band top, the study from r²SCAN's energies, in the same gap, has (0/−1) at 0.11 eV. That study's energy at a charge of 0 isn't plain r²SCAN's, whose self-interaction tends to spread a carrier. The trapped hole's energy is taken from its orbital, as calculated in the same structure without that carrier.", "At a charge of −1, its 4 nearest S (at first 2.46 to 2.96 Å away) move by up to 0.1 Å outwards and 0.2 Å inwards, and its 2 nearest Ag (at first 2.75 Å away) move about 0.55 Å inwards."]}, "run_times": {"this_property": ["Our DFT code, r²SCAN single point (12 atoms, 36 k-points): 8 s on 4 vCPUs (AMD EPYC).", "Our DFT code, HSE06 single point with band energies (12 atoms, 70 k-points, bands at 2 k-points): 2.1 min on 16 vCPUs (AMD EPYC).", "Our DFT code, r²SCAN single point with band energies (12 atoms, 80 k-points, bands at 4 k-points): 8 s on 4 vCPUs (AMD EPYC).", "Our DFT code, r²SCAN DFPT Γ-point phonons, permittivity and Born charges with their ground state (12 atoms, 96 k-points, further k-points of its own for the field's response): 1.7 min on 16 vCPUs (AMD EPYC).", "pydefect, finite-size charge corrections, 16 runs: 2 to 3 s each on 4 vCPUs (AMD EPYC), summing to 42 s.", "Its runs, timed or not, include those on the perfect crystal, and the semilocal search for the defect's structures."]}}